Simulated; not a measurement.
{"formula": "CuAu3", "space_group": "Pm-3m", "property": "surface energy and work function", "of": {"face": "(1 1 0)", "terminations": ["CuAu, with 2 Au at 1.42 Å beneath it as cut", "2 Au, with CuAu at 1.42 Å beneath it as cut"]}, "method": {"name": "r²SCAN on a slab", "program": "dft", "known_error": "In our r²SCAN tests, work functions were 0.2 eV too low on average and up to 0.7 (37 faces of 16 crystals), and five elements' mean surface energies within 21% of measurement; compounds' are untested."}, "notes": ["The surface stress is rough: in our test on one face of a metal, it went from 0.8 to 1.9 N/m with the mesh and the thickness.", "The cut breaks 26.4 Au–Au (2.84 Å) and 26.4 Cu–Au (2.84 Å) bonds per nm², for the two new faces together.", "The slab's two sides differ, so its energy and stress are their means, and any pair of numbers is in the order of the terminations.", "The slab is bare and stoichiometric. A learned potential (PET-OMat) chose its cut and starting positions, from which r²SCAN relaxed it, with its middle held. A reconstruction may have been missed, and no other thickness was tried.", "The values leave out spin–orbit coupling.", "The remaining notes are on the crystal's structure and ground state.", "A real form can lie above another if it is made at high pressure or temperature. DFT can also misrank two forms, as r²SCAN puts rutile above anatase, and hcp Co above bcc."], "caution": "The crystal's structure or ground state is in some doubt; see the notes after the results.", "structure": {"cell": {"a": 4.01}, "sites": [["Cu", "1a", 0, 0, 0], ["Au", "3c", 0, 0.5, 0.5]], "relaxed_in": "r²SCAN", "starting_structure": "a measured one from the Crystallography Open Database", "slab": {"atoms": 24, "thickness_A": 17.0, "surface_cell": {"a": 4.01, "b": 5.67, "gamma": 90.0}}}, "values": {"mean_surface_energy_J_per_m2": 1.19, "work_function_eV": [4.64, 5.02], "mean_tensile_surface_stress_averaged_over_directions_N_per_m": 1.3, "outer_atoms_move_out_from_slab_middle_A": [{"Cu": -0.29, "Au": -0.16}, {"Au": -0.05}]}, "ground_state": {"method": "r²SCAN", "program": "dft", "energy_above_hull_meV_per_atom": 13, "magnetic_order": "none"}, "notes_on_the_results": {"notes": ["Another cut of this face gives 1.11 J/m².", "Another cut of this face gives 1.15 J/m².", "The remaining notes are on the crystal's structure and ground state.", "Another structure of this formula, one from Alexandria in space group P4/mmm, lies 10 meV per atom below the crystal."]}, "run_times": {"this_property": ["The learned potential PET-OMat, screening and relaxations of candidate slabs, 3 runs (at most 112 atoms): from 23 s (1 face) to 93 s (8 faces) on 16 vCPUs, summing to 2.6 min.", "r²SCAN relaxation in a fixed cell, 6 runs (cell with vacuum): from 46 s (28 atoms, 49 k-points, 4 steps) to 12 min (48 atoms, 35 k-points, 4 steps) on 16 vCPUs, summing to 25 min.", "r²SCAN single point, 5 runs (cell with vacuum): from 30 s (28 atoms, 100 k-points) to 4.7 min (48 atoms, 70 k-points) on 16 vCPUs, summing to 12 min.", "r²SCAN single point, 6 runs: from 11 s (4 atoms, 3,332 k-points) to 86 s (4 atoms, 3,220 k-points) on 4 vCPUs, summing to 4.5 min.", "Together these used 11 vCPU-hours.", "These runs were for 6 cuts of its faces together."]}}